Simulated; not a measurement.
{"material": "amorphous Bi₄₈Ta₃₅Pb₁₇ oxide", "family": "optical oxide films and glasses", "design": {"base": "Bi", "second": "Pb", "second_percent": 17, "third": "Ta", "third_percent": 35, "fourth": null, "fourth_percent": 0}, "nominal_atomic_percent": {"Bi": 17.36, "O": 63.83, "Pb": 6.15, "Ta": 12.66}, "method": "One cell of this glass, which learned potentials quenched from the melt and DFT then relaxed. One cell's values scatter about the glass's. Springs kept the hot anions from pairing. So fast a quench leaves more disorder than a real glass has, and the composition may really crystallise or unmix. VASP then calculated the cells in r²SCAN+rVV10 at one k-point, without spin. A cell counts as relaxed if no force is over 0.15 eV/Å. A learned potential proposes how the ions follow a strain or a field, and directions in which it slides are pinned. That can leave one cell's modulus a fifth too high. The moduli are Voigt's averages, an upper bound. Neighbours are counted within 1.32 times the cation's usual distance to its three nearest anions, and their means are over the cations. The mean bond length averages each kind of bond's median. The formation energy is from the elements' crystals and molecules, whose runs had their own cutoff and k-meshes, with no correction. The electrons' responses are plain r²SCAN's. ε∞ and the Born charges are from our DFT code, by perturbation theory on a 3×3×3 mesh, and the ions' part of κ from its r²SCAN+rVV10 forces at one k-point. For the charges and the ions' part, our DFT code first relaxed each cell's atoms and volume again, in r²SCAN+rVV10. ε∞, the other values and any relaxed structure shown are of the cells as VASP had relaxed them. The spectrum is VASP's, of independent electrons on a 2×2×2 mesh, with the empty bands raised by HSE06's shift. Tauc's line is fitted where α is 30,000 to 200,000 per cm, and no gap is given where it ends well below the cells' lowest transitions. The index is at 633 nm, from our DFT code's ε∞, with that spectrum's dispersion.", "check_against_measurements": {"summary": "Against measurements on dense films and bulk glasses of oxides and oxynitrides, this method's mean error, and its root-mean-square error in a change, were: density 1% low and 5% (45 cases); Young's modulus 18% low and 21% (29 cases); index 1% high and 3% (34 cases); dielectric constant κ 3% low and 37% (76 cases); Tauc gap 13% low and 23% (31 cases, and 1 with no value). Over amorphous materials of all sorts, they were 1% high and 2% for 50 bond lengths, and 1% high and 13% for 53 coordination numbers. No formation energy or thermal conductivity was compared. Those cases had ε∞, the Born charges and the forces from VASP, so the index and κ with our DFT code's haven't been compared with measurements.", "properties": {"density": {"bar": "met", "least_change_taken_as_resolved": "12%"}, "Young's modulus": {"bar": "missed, with an error in a change of 21% (23% among films), against a bar of 11% and 64% for predicting no change", "least_change_taken_as_resolved": "26%"}, "refractive index": {"bar": "missed, with an error in a change of 4.1% among films, against a bar of 3.5% and 19% for predicting no change", "least_change_taken_as_resolved": "7%"}, "dielectric constant κ": {"bar": "missed, with an error in a change of 37% (45% among films), against a bar of 15% and 90% for predicting no change", "least_change_taken_as_resolved": "57%"}, "Tauc gap": {"bar": "missed, with an error in a change of 23%, against a bar of 9% and 39% for predicting no change", "least_change_taken_as_resolved": "26%"}, "mean bond length": {"bar": "missed, with an error in a change of 2.7% among films, against a bar of 2% and 22% for predicting no change", "least_change_taken_as_resolved": "4%"}, "mean coordination number": {"bar": "missed, with an error in a change of 13% (15% among films), against a bar of 10% and 69% for predicting no change", "least_change_taken_as_resolved": "17%"}}}, "atoms_in_the_cell": {"Bi": 17, "O": 64, "Pb": 6, "Ta": 13}, "density_g_per_cm3": 7.809, "youngs_modulus_gpa": null, "mean_coordination": 5.528, "mean_bond_length_angstrom": 2.211, "formation_energy_ev_per_atom": -2.103, "static_dielectric_constant": 24.289, "refractive_index": 2.212, "tauc_gap_ev": 3.382, "bulk_modulus_gpa": null, "shear_modulus_gpa": null, "electronic_dielectric_constant": 4.596, "hse06_gap_between_levels_at_gamma_ev": 3.501, "failures": [], "structure_from_the_learned_potential": {"cubic_cell_side_angstrom": 12.153, "positions_angstrom": {"Bi": [[1.208, 10.097, 2.932], [11.942, 4.823, 11.573], [5.601, 6.622, 6.505], [8.394, 3.137, 10.302], [5.018, 10.14, 3.101], [3.97, 10.079, 9.272], [1.403, 5.229, 8.542], [11.107, 7.762, 8.636], [10.819, 9.318, 12.042], [10.835, 7.297, 4.904], [8.118, 6.78, 10.736], [3.083, 11.479, 6.286], [2.069, 1.745, 9.881], [5.998, 0.712, 9.268], [2.265, 8.073, 6.255], [10.08, 0.223, 10.186], [9.069, 0.012, 3.264]], "O": [[2.946, 6.863, 11.832], [7.794, 0.749, 4.734], [8.914, 8.059, 4.399], [3.029, 9.911, 3.944], [2.671, 1.354, 5.478], [5.343, 11.374, 4.824], [2.102, 6.156, 3.357], [5.674, 6.248, 12.064], [0.98, 7.344, 7.809], [0.047, 6.26, 10.029], [5.36, 4.595, 7.062], [1.302, 0.627, 2.538], [5.474, 2.312, 5.278], [4.791, 8.386, 10.222], [7.579, 10.513, 2.957], [4.226, 7.909, 2.068], [9.622, 3.562, 5.711], [7.739, 5.444, 6.237], [9.49, 2.281, 3.119], [4.442, 4.323, 10.92], [3.511, 6.378, 6.38], [4.179, 5.467, 1.853], [0.231, 0.166, 9.991], [11.56, 9.658, 9.618], [9.246, 3.272, 8.22], [1.02, 9.992, 7.045], [4.064, 1.005, 10.566], [1.729, 1.642, 12.035], [10.657, 6.003, 6.733], [6.852, 3.38, 12.119], [4.34, 2.784, 1.193], [7.313, 0.862, 7.326], [6.544, 4.869, 2.095], [2.045, 3.088, 3.562], [7.917, 1.071, 10.289], [0.779, 11.688, 4.961], [5.657, 5.924, 4.365], [9.488, 5.093, 3.462], [11.734, 3.56, 2.208], [6.117, 8.41, 3.696], [5.793, 5.918, 9.292], [3.771, 9.208, 7.362], [2.271, 11.975, 8.252], [1.285, 5.345, 1.111], [4.851, 0.239, 7.211], [9.476, 8.396, 10.739], [3.302, 3.31, 8.228], [8.896, 5.988, 8.844], [0.058, 9.176, 4.442], [9.607, 8.997, 1.724], [3.285, 5.833, 9.228], [6.083, 2.822, 9.146], [1.455, 8.325, 1.726], [2.016, 9.808, 9.848], [1.068, 3.823, 10.246], [7.312, 7.346, 1.78], [11.316, 11.55, 7.513], [11.781, 2.137, 4.759], [12.078, 4.886, 4.385], [10.289, 2.181, 11.021], [10.175, 11.361, 4.893], [9.449, 5.512, 11.703], [10.203, 11.328, 12.005], [10.708, 8.844, 6.479]], "Pb": [[11.935, 1.409, 0.896], [9.497, 1.391, 6.735], [3.633, 0.811, 0.647], [7.135, 4.02, 4.446], [8.688, 4.225, 1.334], [3.571, 3.605, 5.781]], "Ta": [[2.618, 6.88, 1.564], [5.283, 4.21, 0.544], [1.104, 4.569, 2.961], [11.544, 10.52, 5.927], [9.187, 4.96, 7.265], [6.154, 0.679, 5.789], [1.207, 1.315, 4.262], [0.732, 10.859, 8.837], [5.656, 6.637, 2.58], [10.503, 3.608, 3.987], [4.824, 4.217, 8.901], [8.146, 8.707, 2.85], [4.448, 6.616, 10.663]]}}, "structure_relaxed_by_dft": {"cubic_cell_side_angstrom": 12.022, "positions_angstrom": {"Bi": [[1.067, 10.062, 2.86], [11.898, 4.748, 11.387], [5.556, 6.514, 6.665], [8.55, 2.947, 10.44], [4.816, 10.049, 2.982], [3.9, 9.991, 9.083], [1.498, 5.158, 8.367], [10.977, 7.516, 8.45], [10.539, 8.845, 0.02], [10.622, 7.013, 4.823], [7.904, 7.277, 10.445], [2.996, 11.322, 6.167], [2.002, 1.634, 9.681], [6.012, 0.654, 9.212], [2.222, 7.951, 6.003], [9.965, 11.754, 10.27], [8.925, 0.105, 3.197]], "O": [[3.073, 6.94, 11.608], [7.696, 0.88, 4.699], [8.697, 8.018, 4.632], [2.894, 9.742, 3.917], [2.299, 1.479, 5.571], [5.236, 11.239, 4.744], [2.046, 6.152, 3.216], [5.985, 6.295, 11.758], [0.91, 7.209, 7.566], [0.206, 6.182, 9.869], [5.284, 4.404, 6.938], [1.906, 0.372, 2.62], [5.271, 2.227, 5.184], [4.971, 8.259, 9.858], [7.503, 10.511, 2.921], [4.159, 7.888, 2.098], [9.479, 3.466, 5.636], [7.613, 5.371, 6.307], [8.986, 2.674, 2.903], [4.579, 4.342, 10.843], [3.41, 6.242, 6.48], [4.204, 5.487, 1.664], [0.171, 0.002, 9.811], [11.377, 9.417, 9.5], [9.154, 3.087, 8.23], [1.044, 9.868, 6.806], [4.02, 1.056, 10.355], [1.668, 1.412, 11.844], [10.544, 5.812, 6.744], [7.03, 3.432, 0.057], [4.479, 2.655, 1.177], [7.242, 0.784, 7.271], [6.47, 4.821, 2.202], [1.902, 3.013, 3.277], [7.904, 0.96, 10.343], [0.544, 11.55, 4.734], [5.44, 5.891, 4.41], [9.433, 5.348, 3.631], [11.378, 3.909, 2.068], [6.025, 8.414, 3.671], [5.81, 5.824, 8.983], [3.734, 9.218, 7.081], [2.288, 11.691, 8.217], [1.286, 5.349, 0.954], [4.777, 0.192, 7.175], [8.806, 9.25, 10.9], [3.301, 3.188, 8.162], [8.841, 5.793, 8.892], [0.004, 8.973, 4.379], [9.599, 8.799, 2.018], [3.358, 5.705, 9.148], [6.168, 2.77, 9.147], [1.427, 8.33, 1.492], [1.977, 9.464, 9.627], [1.238, 3.769, 10.167], [7.357, 7.165, 2.014], [11.142, 11.297, 7.409], [11.426, 1.97, 4.149], [11.98, 4.776, 4.414], [10.356, 1.794, 11.081], [9.862, 11.067, 4.806], [9.493, 6.681, 11.673], [10.583, 11.11, 0.179], [10.554, 8.647, 6.491]], "Pb": [[11.705, 1.178, 0.816], [9.424, 1.273, 6.715], [3.608, 0.702, 0.601], [7.011, 3.851, 4.453], [8.667, 5.119, 1.358], [3.454, 3.652, 5.693]], "Ta": [[2.584, 6.897, 1.437], [5.379, 4.122, 0.591], [0.998, 4.575, 2.858], [11.295, 10.279, 5.79], [9.049, 4.793, 7.31], [6.035, 0.639, 5.73], [1.188, 1.265, 4.088], [0.669, 10.571, 8.684], [5.57, 6.575, 2.687], [10.275, 3.594, 3.864], [4.837, 4.074, 8.819], [8.041, 8.665, 3.051], [4.559, 6.561, 10.493]]}}, "notes_on_the_results": {"why_null": "Values of youngs_modulus_gpa, bulk_modulus_gpa and shear_modulus_gpa that aren't known to be sound are left out."}, "run_times": ["r²SCAN response to a field in our DFT code, 8 runs (99 to 100 atoms): 44 to 67 s each on one H100.", "r²SCAN+rVV10 relaxation in our DFT code, 4 runs (99 to 100 atoms): 181 to 386 s each on 8 vCPUs (Intel Xeon).", "r²SCAN+rVV10 force constants in our DFT code, along moves proposed by the learned potential PET-MAD-S 1.6, 4 runs (99 to 100 atoms): 171 to 302 s each on 8 vCPUs (AMD EPYC, Intel Xeon)."]}